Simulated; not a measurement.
{"formula": "C7H9FO2", "space_group": "C2/c", "property": "relaxed structure and formation energy", "method": {"name": "r²SCAN+rVV10", "program": "dft", "known_error": "On molecular and organic crystals with hydrogen in our tests, none with a Hubbard U, it put 14 formation energies 0.1 eV per atom below their measured enthalpies, and made volumes 5% too small, on average. Its competing phases and elements may have used any of our builds. Put on one zero, their energies agreed within 0.13 meV per atom in nine of ten, but about one magnetic run in fifty ended in another state."}, "notes": ["The hull is built from a list of measured and predicted phases of these elements, in the same method. Most of those were relaxed by a learned potential and then loosely by DFT, which in a few left the potential's cell as it was.", "The formation energy leaves out zero-point energy, which matters with so much hydrogen.", "The cohesive energy is relative to free atoms, and not to free molecules.", "An organic compound can lie far above the hull and still keep, since its bonds change only over high barriers.", "The groups are judged by their atoms' distances, and leave out bonds to metals.", "A label such as C1 counts that element's sites, in the structure's order.", "The formation energy is relative to graphite, H₂ molecules, O₂ molecules and F₂ molecules.", "Our list of phases has no other structure of this formula, so none was compared.", "In a crystal of molecules, the gap in r²SCAN+rVV10 was typically 35 to 45% narrower than by G₀W₀ in our tests."], "values": {"formation_energy_eV_per_atom": -0.353, "energy_above_hull_meV_per_atom": 242, "cohesive_energy_eV_per_atom": 4.65, "band_gap_eV": 2.8, "gap_is_direct": true, "least_direct_gap_eV": 2.8, "density_g_per_cm3": 1.44, "volume_Å3_per_atom": 8.73, "magnetic_order": "none", "covalent_groups_of_non_metals_per_formula_unit": {"C7H9FO2": 1}, "dimensions_of_bonding": 0, "is_polar": false, "nearest_neighbours_Å": {"C–H": 1.08, "C–O": 1.22, "C–F": 1.4}, "neighbours": {"C1, C3, C4 and C6": "1 H at 1.08 to 1.09 Å and 2 C at 1.34 to 1.48 Å (C–C–C 121 to 125°)", "C2": "3 H at 1.09 Å and 1 O at 1.44 Å", "C5": "2 O at 1.22 and 1.34 Å and 1 C at 1.46 Å", "C7": "2 H at 1.10 Å (108° apart), 1 F at 1.40 Å and 1 C at 1.48 Å (F–C–C 111°)", "H1, H2, H3, H4, H5, H6, H7, H8 and H9": "1 C at 1.08 to 1.10 Å", "O1": "2 C at 1.34 and 1.44 Å (116° apart)", "O2": "1 C at 1.22 Å", "F": "1 C at 1.40 Å"}, "lowest_mixture_of_other_formulas": [{"formula": "C", "share_of_atoms": 0.316}, {"formula": "CH4", "space_group": "I-43m", "share_of_atoms": 0.263, "formation_energy_eV_per_atom": -0.258, "structure_is_from": "the Materials Project"}, {"formula": "(H3O)F", "space_group": "Pnma", "share_of_atoms": 0.263, "formation_energy_eV_per_atom": -1.363, "structure_is_from": "the Materials Project"}, {"formula": "H2O", "space_group": "R-3", "share_of_atoms": 0.158, "formation_energy_eV_per_atom": -1.067, "structure_is_from": "the Materials Project"}], "energy_above_that_mixture_meV_per_atom": 242}, "structure": {"cell": {"a": 8.381, "b": 7.9, "c": 20.046, "beta": 90.77}, "sites": [["C", "8f", 0.0731, 0.1755, 0.3436], ["C", "8f", 0.0754, 0.2217, 0.5286], ["C", "8f", 0.0856, 0.1368, 0.135], ["C", "8f", 0.1595, 0.0627, 0.3093], ["C", "8f", 0.1588, 0.3069, 0.9173], ["C", "8f", 0.1806, 0.2442, 0.1016], ["C", "8f", 0.1776, 0.409, 0.7153], ["H", "8f", 0.0753, 0.3318, 0.4957], ["H", "8f", 0.1098, 0.0609, 0.7973], ["H", "8f", 0.1212, 0.2996, 0.3556], ["H", "8f", 0.0932, 0.4992, 0.693], ["H", "8f", 0.1156, 0.1095, 0.5023], ["H", "8f", 0.1318, 0.0117, 0.1469], ["H", "8f", 0.1507, 0.2463, 0.5722], ["H", "8f", 0.1407, 0.3699, 0.0873], ["H", "8f", 0.1732, 0.4216, 0.7698], ["O", "8f", 0.0845, 0.1835, 0.9509], ["O", "8f", 0.0958, 0.443, 0.9047], ["F", "8f", 0.1226, 0.2465, 0.6992]], "relaxed_in": "r²SCAN+rVV10", "before_relaxation": {"source": "a measured one from the Crystallography Open Database", "space_group": "C2/c", "cell": {"a": 8.463, "b": 8.028, "c": 21.142, "beta": 90.38}, "sites": [["C", "8f", 0.0677, 0.1826, 0.344], ["C", "8f", 0.0722, 0.2204, 0.5289], ["C", "8f", 0.0896, 0.1443, 0.1338], ["C", "8f", 0.1532, 0.0748, 0.311], ["C", "8f", 0.1592, 0.3036, 0.9186], ["C", "8f", 0.1815, 0.2472, 0.1012], ["C", "8f", 0.186, 0.396, 0.7141], ["H", "8f", 0.0709, 0.3199, 0.502], ["H", "8f", 0.1069, 0.0308, 0.8027], ["H", "8f", 0.1115, 0.2888, 0.3534], ["H", "8f", 0.1117, 0.4776, 0.6953], ["H", "8f", 0.1142, 0.126, 0.5048], ["H", "8f", 0.1304, 0.0369, 0.1432], ["H", "8f", 0.1394, 0.2406, 0.566], ["H", "8f", 0.1439, 0.3551, 0.0906], ["H", "8f", 0.1869, 0.4127, 0.7605], ["O", "8f", 0.0866, 0.1829, 0.9509], ["O", "8f", 0.0983, 0.4366, 0.9074], ["F", "8f", 0.135, 0.2355, 0.7003]]}}, "measured": ["Measured at 150 K: a = 8.463 Å, b = 8.028 Å, c = 21.142 Å and β = 90.38° (Caravano et al., Organic & biomolecular chemistry, 2009; COD 7150554). The relaxed volume is 7.6% smaller. In the measured cell, the relaxed fractional coordinates put every atom but H within 0.14 Å of its measured place, and every H within 0.27 Å. A measured place of H is often rough, above all where it was found with X-rays, which hardly see H and put it too near the atom that it is bonded to."], "notes_on_the_results": {"notes": ["DFT reaches this structure both by itself and after a learned potential has taken the relaxation's first steps. No distortion of lower symmetry was looked for, except any that an order of spins or orbitals brings, so the crystal may be unstable against one.", "Its volume ends 8% smaller than in the measured structure from which it began. The calculation leaves out thermal and zero-point expansion.", "The strongest bonds, judged by their lengths, form separate C₇H₉O₂F groups, and the shortest contact between those is H–O at 2.27 Å. Between atoms other than H it is F–F at 2.91 Å.", "No moments survive from a start with parallel spins.", "The band gap is direct, at the zone-boundary point k = (0.5, 0.5, −0.5). Here k is in the reciprocal axes of the conventional cell."]}, "run_times": {"relaxation_and_ground_state": ["The learned potential PET-MAD, first guess at the structure, which DFT may not use (76 atoms): 48 s on 4 vCPUs (AMD EPYC).", "r²SCAN+rVV10 single point, 2 runs (76 atoms, 15 k-points, spin-polarised): 11 to 12 s each on 16 vCPUs (AMD EPYC).", "r²SCAN+rVV10 relaxation, 5 runs (76 atoms): from 10 s (16 k-points, 2 steps) to 28 s (15 k-points, 16 steps) on 16 vCPUs, summing to 85 s.", "r²SCAN+rVV10 single point with band energies, 2 runs (76 atoms, 16 k-points): 18 s (bands at 48 k-points) and 36 s (bands at 18 k-points) on 16 vCPUs.", "Together these used 46 vCPU-minutes."]}}